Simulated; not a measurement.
{"fragment": "CH3OH", "formula": "CH4O", "covered_by": "C2H5*, 8 in the cell, or 5.9 a nm²", "face": "Ru(10-15)", "about": "Part of a network of reactions for the thermal atomic layer deposition of Ru on itself. The slab was cut from the crystal at rev-vdW-DF2's lattice (a = 2.711, c = 4.276 Å), and is 7.2 Å thick, with its lowest 50% of atoms held. It has narrow (0001) terraces, between steps of both close-packed sorts. In rev-vdW-DF2's tests of this slab with Cl, CO and an adatom, a finer k-mesh than the energies' moved an energy of adsorption by up to 0.01 eV (0.6%), a wider cell (where the site was the same) by 0.01 eV (0.6%), and more held layers by 0.13 eV (7.0%), where the percentages are of those energies' mean size.", "method": "Plane-wave PAW DFT in our DFT code. rev-vdW-DF2 made the structures and vibrations, from starts that learned potentials proposed, and r²SCAN+rVV10, optB88-vdW and RPBE are single points on those structures. optB88-vdW is close kin to rev-vdW-DF2, so their agreement shows little. RPBE has no dispersion, so it binds large fragments too weakly, to the slab and to each other. A star marks what is adsorbed. Energies are electronic, with no zero-point energy unless they say so. PET-MAD ran with D3 dispersion. The slab is Ru80, with its lowest 40 atoms held, in a cell of 1.35 nm² by 25 Å, with a dipole correction. Its k-mesh is 2×2 shifted for structures and 3×3 for energies, which are extrapolated from a Gaussian smearing of 0.2 eV. Each energy had a search for lower electronic states. rev-vdW-DF2's also tested for a magnet, and the other methods have spin only where it found one. In a bond or a structure the slab's atoms are marked (s) and the layer's (l), and z is from the slab's highest atom under the layer alone. Atoms count as bonded within 1.22 times the sum of their covalent radii plus 0.1 Å, and hollows of different stacking aren't told apart. Wavenumbers are with the slab held still, so by the reduced mass the stretch of a bond to one of its atoms is too low, by up to about half where that atom is much the lighter. The layer is held still too, so the stretch of a heavy atom's bond to one of its light atoms can be several times too low. The layer's copies are spectators, and whatever the equation names is added to them. Every structure has that same count, which stay whole on the slab but are arranged anew, and its energy is taken against the layer alone, as its own search arranged it, which needn't be the lowest way. What is added can squeeze the spectators into the rest of a small cell, which can cost more than on a wide face at this coverage. Only a metal atom that is added, bare or in a complex, may bond to spectators, and not if one of its ligands is their like. Any other bond to one counts as another species, and so as another step. Whether such a layer would form, or last at a process's temperature, isn't tested here.", "the_layer_alone_in_rev-vdW-DF2": {"copies_by_their_bonds": {"C to 2 Ru; H to 1 Ru": 3, "C to 1 Ru": 2, "C to 3 Ru; H to 1 Ru (×2)": 1, "C to 2 Ru": 1, "C to 3 Ru": 1}}, "known_errors": ["Against 9 binding energies of H, O and small molecules on Ru, Rh and Ir, derived from measurements, the mean absolute error was 0.33 eV (29% of the mean size) in rev-vdW-DF2, 0.49 (43%) in r²SCAN+rVV10, 0.33 (29%) in optB88-vdW and 0.29 (25%) in RPBE. In rev-vdW-DF2, all of them were too strong. RPBE's error is mostly that of NH₃ and two alkanes, which it binds too weakly or not at all. In rev-vdW-DF2, 7 differences between them of over 0.2 eV (0.61 on average) were 25% off, and 100% had the right sign. So rev-vdW-DF2 missed our pass mark (0.2 eV and 25%, with differences under 50% off and 85% right in sign). Trends between faces are barely tested. No measured case had a halogen, a precursor or a large ligand, or was on Mo or a compound.", "That check is of clean faces. Among spectators only two values were checked, water's binding among O on Ru and CO's barrier to burning among O on Rh (with 0.44 of a layer, against the measured 0.5), and the mean absolute error was 0.18 eV (20% of the mean size) in rev-vdW-DF2, 0.33 (37%) in r²SCAN+rVV10, 0.18 (21%) in optB88-vdW and 0.27 (30%) in RPBE. These are too few for a pass.", "A lower arrangement may exist. A fragment that is no step's reactant has seldom had such a start.", "Of 161 random states and tops on covered faces, a search twice as long from another seed found one lower by over 0.1 eV for 29 (18%), by 1.12 eV at most, and only a higher one for 25. It found one for 1 of the 2 that had none.", "In 14 random cases with no spin in the narrower cells, VASP's r²SCAN+rVV10 gave the saddles' heights over their two ends within 0.008 eV of this program's on average (1.0% of their mean size), and 0.04 eV at worst."], "search": "The learned potential PET-MAD relaxed 64 starts, and then 48 changes to the lowest. Another learned potential relaxed the lowest again. DFT relaxed 5 of the proposed structures.", "reaction": "CH3OH(g) → CH3OH*", "its_energy_eV": {"covered": {"rev-vdW-DF2": -0.53, "r²SCAN+rVV10": -0.72, "optB88-vdW": -0.51, "RPBE": 0.68, "range": "1.40 eV, 230% of their mean size (0.21 eV without RPBE)", "signs": "differ, but only by RPBE's"}, "clean": {"rev-vdW-DF2": -1.02, "r²SCAN+rVV10": -1.19, "optB88-vdW": -1.04, "RPBE": -0.41}}, "rise_from_the_clean_face_eV": {"rev-vdW-DF2": 0.49, "r²SCAN+rVV10": 0.48, "optB88-vdW": 0.53, "RPBE": 1.09, "range": "0.61 eV, 94% of their mean size (0.05 eV without RPBE)", "signs": "agree"}, "in_rev-vdW-DF2": {"bonded": "O to 1 Ru", "bonded_on_the_clean_face": "O to 1 Ru", "bonds_to_the_slab_Å": {"O5–Ru(s)": [2.39]}, "own_bonds_Å": {"C1–H2": 1.1, "C1–H3": 1.1, "C1–H4": 1.09, "C1–O5": 1.43, "O5–H6": 1.0}, "bader_charge_e": -0.03, "bader_charges_e": {"C1": 0.47, "H2": 0.0, "H3": 0.02, "H4": 0.02, "O5": -1.08, "H6": 0.53}, "work_function_eV": {"the_layer_alone": 3.86, "with_it": 3.55}, "wavenumbers_cm-1": "117 125 132 159 222 264 533 977 1057 1122 1301 1403 1436 1442 2912 2974 3055 3180", "to_the_nearest_spectators_Å": ["H3–H(l) 2.14", "H4–H(l) 2.19", "H2–H(l) 2.22"], "structure_Å": "C1 0.00 0.00 2.32; H2 0.53 0.56 3.11; H3 0.62 -0.85 1.99; H4 -0.95 -0.36 2.72; O5 -0.30 0.88 1.22; H6 0.54 1.12 0.75; Ru(s) -1.30 0.46 -0.91; H(l) 1.31 -2.74 1.26; H(l) -2.34 -1.53 1.49; H(l) 2.48 1.20 2.28"}, "run_times": ["a search for a fragment's layers with the learned potential PET-MAD (178 atoms): 8,970 s on 16 vCPUs (AMD EPYC).", "anneals by molecular dynamics, and relaxations with a learned potential, and not DFT (136 atoms): 132 s on one shared H100.", "relaxations with a learned potential, and not DFT, 2 runs (136 to 142 atoms): 1 to 3 s each on one shared H100.", "rev-vdW-DF2 relaxation of a slab in our DFT code, 10 runs (136 to 142 atoms): 249 to 561 s each on 16 vCPUs (AMD EPYC, Intel Xeon).", "rev-vdW-DF2 single point on a slab in our DFT code, with a search for lower electronic states, 4 runs (136 to 142 atoms): 41 to 629 s each on 16 vCPUs (AMD EPYC).", "a search for a fragment's poses with the learned potential PET-MAD (86 atoms): 232 s on 16 vCPUs (AMD EPYC).", "a search for a fragment's poses among spectators with the learned potential PET-MAD (142 atoms): 1,343 s on 16 vCPUs (Intel Xeon).", "r²SCAN+rVV10 single point on a slab in our DFT code, with a search for lower electronic states, 2 runs (136 to 142 atoms): 219 to 242 s each on 16 vCPUs (AMD EPYC).", "optB88-vdW single point on a slab in our DFT code, with a search for lower electronic states, 2 runs (136 to 142 atoms): 66 to 270 s each on 16 vCPUs (AMD EPYC, Intel Xeon).", "RPBE single point on a slab in our DFT code, with a search for lower electronic states, 2 runs (136 to 142 atoms): 62 to 96 s each on 16 vCPUs (AMD EPYC).", "rev-vdW-DF2 force constants of an adsorbate by finite differences in our DFT code (142 atoms): 870 s on 16 vCPUs (AMD EPYC)."]}